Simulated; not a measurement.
{"material": "amorphous Si₇₇K₂₃ oxide", "family": "silicate glasses and oxynitrides", "design": {"base": "Si", "second": "K", "second_percent": 23, "third": null, "third_percent": 0, "fourth": null, "fourth_percent": 0, "nitrogen": 0}, "nominal_atomic_percent": {"K": 8.66, "O": 62.34, "Si": 29.0}, "method": "One cell of this glass, which learned potentials quenched from the melt and DFT then relaxed. One cell's values scatter about the glass's. Springs kept the hot anions from pairing. So fast a quench leaves more disorder than a real glass has, and the composition may really crystallise or unmix. VASP then calculated the cells in r²SCAN+rVV10 at one k-point, without spin. A cell counts as relaxed if no force is over 0.15 eV/Å. A learned potential proposes how the ions follow a strain or a field, and directions in which it slides are pinned. That can leave one cell's modulus a fifth too high. The moduli are Voigt's averages, an upper bound. Neighbours are counted within 1.32 times the cation's usual distance to its three nearest anions, and their means are over the cations. The mean bond length averages each kind of bond's median. The formation energy is from the elements' crystals and molecules, whose runs had their own cutoff and k-meshes, with no correction. The electrons' responses are plain r²SCAN's. The spectrum is of independent electrons on a finer mesh, with the empty bands raised by HSE06's shift. Tauc's line is fitted where α is 30,000 to 200,000 per cm, and no gap is given where it ends well below the cells' lowest transitions. The index is at 633 nm, from ε∞ in a finite field, with that spectrum's dispersion.", "check_against_measurements": {"summary": "Against measurements on dense films and bulk glasses of oxides and oxynitrides, this method's mean error, and its root-mean-square error in a change, were: density 1% low and 5% (45 cases); Young's modulus 18% low and 21% (29 cases); index 1% high and 3% (34 cases); dielectric constant κ 3% low and 37% (76 cases); Tauc gap 13% low and 23% (31 cases, and 1 with no value). Over amorphous materials of all sorts, they were 1% high and 2% for 50 bond lengths, and 1% high and 13% for 53 coordination numbers. No formation energy or thermal conductivity was compared.", "properties": {"density": {"bar": "met", "least_change_taken_as_resolved": "12%"}, "Young's modulus": {"bar": "missed, with an error in a change of 21% (23% among films), against a bar of 11% and 64% for predicting no change", "least_change_taken_as_resolved": "26%"}, "refractive index": {"bar": "missed, with an error in a change of 4.1% among films, against a bar of 3.5% and 19% for predicting no change", "least_change_taken_as_resolved": "7%"}, "dielectric constant κ": {"bar": "missed, with an error in a change of 37% (45% among films), against a bar of 15% and 90% for predicting no change", "least_change_taken_as_resolved": "45%"}, "Tauc gap": {"bar": "missed, with an error in a change of 23%, against a bar of 9% and 39% for predicting no change", "least_change_taken_as_resolved": "26%"}, "mean bond length": {"bar": "missed, with an error in a change of 2.7% among films, against a bar of 2% and 22% for predicting no change", "least_change_taken_as_resolved": "4%"}, "mean coordination number": {"bar": "missed, with an error in a change of 13% (15% among films), against a bar of 10% and 69% for predicting no change", "least_change_taken_as_resolved": "17%"}}}, "atoms_in_the_cell": {"K": 8, "O": 62, "Si": 29}, "density_g_per_cm3": 2.226, "youngs_modulus_gpa": 39.383, "mean_coordination": 4.378, "mean_bond_length_angstrom": 1.969, "formation_energy_ev_per_atom": -2.873, "static_dielectric_constant": 5.604, "refractive_index": 1.467, "tauc_gap_ev": 6.412, "bulk_modulus_gpa": 24.912, "shear_modulus_gpa": 15.925, "electronic_dielectric_constant": 2.126, "hse06_gap_between_levels_at_gamma_ev": 4.646, "failures": [], "structure_from_the_learned_potential": {"cubic_cell_side_angstrom": 11.674, "positions_angstrom": {"K": [[1.615, 8.255, 3.05], [6.117, 4.197, 3.547], [1.726, 2.136, 10.251], [9.888, 8.041, 4.322], [6.069, 7.854, 2.444], [7.329, 5.956, 11.188], [9.608, 1.651, 4.581], [10.526, 4.67, 7.84]], "O": [[5.34, 5.161, 1.39], [3.52, 11.463, 11.371], [1.524, 4.182, 6.291], [3.846, 6.004, 7.368], [0.524, 2.594, 8.105], [4.009, 1.01, 2.776], [3.893, 4.497, 5.185], [4.915, 1.001, 8.279], [8.541, 0.973, 0.878], [6.921, 2.416, 9.093], [2.175, 0.019, 4.407], [0.514, 6.144, 11.668], [5.966, 0.481, 10.618], [4.817, 7.119, 11.53], [6.144, 5.384, 6.088], [10.349, 9.461, 10.33], [2.317, 6.55, 5.343], [1.095, 10.193, 11.303], [3.298, 8.384, 9.596], [2.841, 1.921, 6.877], [8.604, 4.446, 9.555], [9.755, 7.159, 11.329], [1.589, 1.904, 2.64], [1.292, 3.997, 1.195], [10.806, 0.127, 11.46], [8.584, 3.202, 2.252], [8.337, 9.59, 7.072], [11.165, 11.374, 4.326], [5.599, 11.127, 1.326], [10.529, 2.626, 0.559], [7.407, 11.576, 8.506], [11.109, 3.447, 2.957], [7.599, 6.434, 4.101], [2.806, 6.28, 1.539], [0.149, 11.253, 9.118], [10.986, 6.86, 6.273], [9.908, 11.619, 7.335], [4.871, 3.495, 7.382], [5.39, 10.437, 6.104], [2.108, 11.061, 1.88], [3.239, 9.033, 0.6], [10.008, 5.174, 1.197], [6.09, 8.562, 7.879], [6.175, 11.567, 3.826], [5.893, 7.955, 5.346], [0.867, 11.328, 6.647], [3.659, 8.523, 6.574], [5.249, 1.407, 5.753], [7.637, 0.21, 5.946], [3.095, 4.998, 11.252], [11.082, 7.49, 2.038], [1.495, 7.468, 7.672], [9.21, 1.828, 10.133], [6.349, 1.886, 2.092], [0.621, 1.899, 5.449], [11.177, 9.276, 7.446], [7.413, 3.138, 11.563], [8.381, 8.028, 9.255], [1.769, 4.444, 3.682], [7.954, 7.072, 6.766], [10.906, 7.217, 8.939], [5.38, 9.562, 10.936]], "Si": [[8.1, 3.062, 10.016], [4.103, 8.465, 10.897], [6.312, 0.938, 9.107], [4.699, 4.876, 6.57], [4.421, 1.966, 7.062], [4.163, 5.819, 0.611], [10.074, 3.68, 1.719], [2.455, 0.574, 2.932], [1.326, 2.606, 6.773], [2.457, 10.431, 0.426], [8.356, 11.185, 7.256], [1.05, 3.415, 2.686], [10.798, 6.584, 0.804], [6.971, 6.686, 5.508], [9.792, 1.342, 11.549], [5.122, 11.06, 11.432], [2.805, 7.166, 6.832], [5.516, 0.548, 2.503], [11.555, 7.674, 7.469], [6.082, 0.05, 5.441], [11.36, 10.856, 7.613], [1.818, 5.397, 0.547], [7.705, 8.286, 7.803], [0.701, 0.259, 5.139], [5.225, 8.874, 6.525], [2.311, 4.93, 5.113], [9.888, 7.957, 9.932], [11.428, 10.624, 10.541], [7.65, 2.293, 1.233]]}}, "structure_relaxed_by_dft": {"cubic_cell_side_angstrom": 11.649, "positions_angstrom": {"K": [[1.562, 8.323, 3.127], [6.098, 4.14, 3.577], [1.928, 2.259, 10.233], [9.827, 7.952, 4.404], [6.005, 7.935, 2.512], [7.321, 5.936, 11.287], [9.6, 1.639, 4.532], [10.556, 4.616, 7.94]], "O": [[5.298, 5.04, 1.406], [3.526, 11.429, 11.276], [1.52, 4.144, 6.336], [3.845, 5.983, 7.397], [0.545, 2.504, 8.132], [4.004, 1.032, 2.69], [3.867, 4.487, 5.201], [4.937, 0.965, 8.24], [8.571, 0.985, 0.817], [6.919, 2.426, 9.04], [2.209, 0.025, 4.348], [0.5, 6.217, 0.05], [5.995, 0.469, 10.58], [4.852, 7.103, 11.605], [6.13, 5.335, 6.1], [10.281, 9.499, 10.312], [2.295, 6.538, 5.405], [1.094, 10.153, 11.222], [3.382, 8.173, 9.528], [2.837, 1.868, 6.856], [8.547, 4.515, 9.539], [9.714, 7.199, 11.353], [1.581, 1.925, 2.612], [1.27, 4.048, 1.221], [10.867, 0.217, 11.351], [8.556, 3.2, 2.236], [8.304, 9.555, 7.039], [11.181, 11.368, 4.214], [5.579, 11.061, 1.287], [10.519, 2.689, 0.539], [7.444, 11.564, 8.468], [11.067, 3.447, 2.969], [7.557, 6.421, 4.107], [2.812, 6.29, 1.592], [0.167, 11.171, 9.016], [10.953, 6.729, 6.314], [9.909, 11.574, 7.228], [4.835, 3.464, 7.395], [5.361, 10.41, 6.081], [2.106, 11.059, 1.809], [3.235, 9.005, 0.533], [9.968, 5.21, 1.235], [6.054, 8.568, 7.89], [6.118, 11.497, 3.786], [5.83, 7.907, 5.376], [0.886, 11.224, 6.547], [3.613, 8.522, 6.603], [5.238, 1.409, 5.709], [7.613, 0.192, 5.889], [3.063, 5.039, 11.245], [11.015, 7.529, 2.1], [1.461, 7.44, 7.721], [9.223, 1.902, 10.065], [6.364, 1.841, 2.057], [0.629, 1.872, 5.441], [11.115, 9.206, 7.344], [7.388, 3.132, 11.515], [8.332, 8.044, 9.264], [1.728, 4.451, 3.723], [7.908, 7.05, 6.779], [10.85, 7.232, 8.961], [5.373, 9.52, 10.838]], "Si": [[8.075, 3.104, 9.97], [4.131, 8.386, 10.849], [6.335, 0.937, 9.069], [4.679, 4.851, 6.587], [4.415, 1.935, 7.038], [4.157, 5.794, 0.658], [10.045, 3.703, 1.725], [2.453, 0.592, 2.869], [1.324, 2.556, 6.783], [2.456, 10.405, 0.363], [8.351, 11.153, 7.194], [1.033, 3.432, 2.699], [10.748, 6.626, 0.857], [6.929, 6.653, 5.522], [9.818, 1.402, 11.474], [5.128, 11.012, 11.357], [2.789, 7.153, 6.905], [5.502, 0.523, 2.45], [11.501, 7.61, 7.475], [6.052, 0.037, 5.398], [11.346, 10.783, 7.518], [1.801, 5.448, 0.584], [7.662, 8.274, 7.807], [0.727, 0.247, 5.07], [5.18, 8.86, 6.541], [2.281, 4.923, 5.155], [9.83, 7.98, 9.946], [11.412, 10.628, 10.467], [7.654, 2.28, 1.2]]}}, "run_times": ["melt and quench on the learned potential PET-MAD-S 1.6 (with VASP's single points, to correct its pressure), 6 runs (99 to 102 atoms): 3,376 to 7,270 s each on 4 vCPUs (AMD EPYC, Intel Xeon).", "r²SCAN+rVV10 relaxation in VASP, 6 runs (99 to 102 atoms): 261 to 1,187 s each on 16 vCPUs (AMD EPYC, Intel Xeon).", "r²SCAN response to a field in VASP, 4 runs (99 to 102 atoms): 767 to 3,184 s each on 16 vCPUs (AMD EPYC, Intel Xeon).", "r²SCAN+rVV10 force constants in VASP, 4 runs (99 to 102 atoms): 482 to 927 s each on 16 vCPUs (AMD EPYC, Intel Xeon).", "r²SCAN+rVV10 elastic constants in VASP, 6 runs (99 to 102 atoms): 742 to 1,034 s each on 16 vCPUs (AMD EPYC, Intel Xeon).", "HSE06 levels in VASP, 4 runs (99 to 102 atoms): 135 to 214 s each on 16 vCPUs (AMD EPYC, Intel Xeon).", "r²SCAN optical spectrum in VASP, 4 runs (99 to 102 atoms): 458 to 575 s each on 16 vCPUs (AMD EPYC, Intel Xeon).", "r²SCAN response to a field in VASP (again, by damped steps, as the Born charges had missed their sum rule) (102 atoms): 1,665 s on 16 vCPUs (Intel Xeon)."]}